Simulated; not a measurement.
{"title": "Electromigration barriers: the Al adatom on Al(311)", "crystal": {"formula": "Al", "structure": "fcc", "space group": "Fm-3m (225)", "r²SCAN conventional cell's edges in Å, and its angles": [3.995, 3.995, 3.995, 90.0, 90.0, 90.0]}, "face": "An ideal cut, bare and relaxed, with no search for a reconstruction.", "method": "Plane-wave PAW DFT, in a periodic slab of 72 atoms, 9.6 Å thick, with its lowest layers held, about 15 Å of vacuum and a dipole correction, at the perfect crystal's lattice at 0 K, with no spin–orbit coupling or zero-point energy. The learned potential PET-MAD proposed the starting structures, and gives none of the values. Structures and vibrations are r²SCAN's, without spin, with 0.25 eV of Gaussian smearing and k-points about 0.19 Å⁻¹ apart. Energies are single points on an interpolated mesh that is twice as fine, extrapolated from 0.15 eV of smearing to none, each with a search for lower electronic and magnetic states at 0.29 Å⁻¹. PBEsol and RPBE take those structures, scaled to their own volumes of the crystal. The smooth cutoff's middle is 360 eV in r²SCAN and 360 eV in the others.", "lab_check": "This method missed its lab check. The main method differed from 11 measured barriers of a metal's own adatom, on faces of Al, Cu, Ir, Rh and W, by 22% on average (9 too high), and gave no value for 1 more. Our limit for passing is 20%. Vacancies, formation energies and compounds' faces are unchecked.", "our_tests": "In r²SCAN, on pure metals, larger slabs moved 47 defects' easiest barriers on average by 5% of their mean size (0.29 eV at most, and 8 by over 10%), their formation energies by 10% (0.22 eV, and 22), and 39 activation energies by 4% (0.28 eV, and 7). Denser k-points moved barriers and activation energies by under 1% on average, and δD's prefactor by up to twofold. Compounds' faces weren't tested so. A search can miss a lower form or route. ", "about": "As this defect travels it carries 1 Al atom with it. A migration barrier is the highest saddle of the lowest route found on which the defect advances without end, over the lowest form that has the same atoms, which needn't lie on that route. How much it carries depends on its number too, so the activation energy adds its formation energy, with atoms taken from or given to the bulk. δD is its number per area in equilibrium, with its vibrations' entropy, times its diffusion coefficient and an atom's volume, on a terrace with no steps or thermal expansion. Neither δD nor the activation energy is given where it forms for under 0.15 eV in this slab, since a face with so cheap a defect wouldn't stay as it was cut. Rates are from classical harmonic transition-state theory, with the forms in equilibrium with each other, and are poor for barriers under about 0.15 eV. All methods use r²SCAN's vibrations of all the free atoms, in which any mode under 0.8 THz counts as that, but for a saddle's unstable one. Diffusion is that of a walk on the listed hops. A hop with no prefactor of its own takes that of r²SCAN's limiting one, and a form with no vibrations of its own takes the entropy of r²SCAN's lowest. The walk's count of parallel paths can be threefold off. The temperatures stand for a working chip, an accelerated test and the hottest step in making its wiring, at zero pressure. The current's force isn't calculated here. Lengths are in Å, volumes in Å³, charges in e and moments in μB. Bader charges are rough, and are left out where the program found their basins unstable.", "search": {"about": "The potential tried the extra atom's hops, alone and in exchange with a neighbour. The defect could have at most two further misplaced atoms or empty sites, within about 5 Å, and no deeper than 1.6 Å. It sought no saddle over 7 eV. r²SCAN screened the likely hops by single points, and refined the lowest routes by climbing-image elastic bands.", "on the potential": {"forms": 3, "elastic bands": 43}, "in r²SCAN": {"single points": 9, "relaxations": 2, "elastic bands": 2}}, "formation energy of its lowest form, eV": {"r²SCAN": 0.2, "PBEsol": 0.24, "RPBE": 0.19, "spread": "0.04 eV, or 20% of their mean size"}, "supercell": [[5.6496, 9.3688, 0.0], [-5.6496, 9.3688, 0.0], [0.0, 0.0, 25.0]], "top layers of the clean face, in r²SCAN": {"Al": {"mean Bader charge": 0.02}}, "forms, with energies over each method's lowest": [{"form": 1, "energy, eV": {"r²SCAN": 0.0, "PBEsol": 0.0, "RPBE": 0.0}, "in r²SCAN": {"parts": [{"part": "Al adatom", "height over the top": 0.95, "straight beneath": "no atom", "neighbours": {"Al": "2 at 2.70, 3 at 2.72"}, "Bader charge": -0.01}], "structure": {"elements, in order": "Al73", "positions": [[0.0, 11.0722, 6.5], [-1.4124, 13.2015, 7.7045], [-1.4124, 10.6464, 8.909], [0.0, 12.7756, 10.1135], [1.4124, 15.7566, 6.5], [0.0, 17.8859, 7.7045], [0.0, 15.3308, 8.909], [-4.2372, 8.0912, 10.1135], [1.4124, 6.3878, 6.5], [0.0, 8.5171, 7.7045], [0.0, 5.962, 8.909], [1.4124, 8.0912, 10.1135], [2.8248, 11.0722, 6.5], [1.4124, 13.2015, 7.7045], [1.4124, 10.6464, 8.909], [2.8248, 12.7756, 10.1135], [-1.4124, 6.3878, 6.5], [-2.8248, 8.5171, 7.7045], [-2.8248, 5.962, 8.909], [-1.4124, 8.0912, 10.1135], [-2.8248, 11.0722, 6.5], [1.4124, 3.8327, 7.7045], [-4.2372, 10.6464, 8.909], [-2.8248, 12.7756, 10.1135], [-1.4124, 15.7566, 6.5], [2.8248, 8.5171, 7.7045], [2.8248, 5.962, 8.909], [4.2372, 8.0912, 10.1135], [0.0, 1.7034, 6.5], [-1.4124, 3.8327, 7.7045], [4.2372, 10.6464, 8.909], [0.0, 3.4068, 10.1135], [0.0098, 10.2085, 11.3225], [-1.3897, 12.3452, 12.5189], [-1.3939, 9.7787, 13.7169], [0.0194, 11.9034, 14.9986], [-2.7352, 9.3709, 16.1253], [1.4125, 14.9065, 11.3238], [-0.0008, 17.0272, 12.571], [0.0077, 14.4723, 13.7315], [-4.2373, 7.264, 15.0526], [-1.3784, 14.0237, 16.1135], [1.4125, 5.5283, 11.3173], [0.0071, 7.6494, 12.5495], [0.0046, 5.0911, 13.7399], [1.4123, 7.186, 15.0318], [-1.4464, 4.6551, 16.1138], [2.8153, 10.2084, 11.3226], [1.4127, 12.339, 12.5465], [1.4128, 9.7695, 13.733], [2.8058, 11.9027, 14.9995], [0.0296, 9.3266, 16.1246], [-1.4137, 5.536, 11.3248], [-2.8238, 7.6583, 12.5709], [-2.8324, 5.1031, 13.7316], [-1.4041, 7.2173, 15.0148], [1.4125, 14.0356, 16.1264], [-2.8248, 10.2158, 11.3184], [1.4124, 2.9613, 12.5333], [-4.2371, 9.7929, 13.7507], [-2.7601, 11.9176, 14.902], [-0.0893, 18.7411, 16.1256], [-1.411, 14.9049, 11.3249], [2.818, 7.6493, 12.5496], [2.8205, 5.0911, 13.74], [4.2291, 7.2172, 15.0156], [1.4122, 4.5634, 16.1971], [0.0001, 0.8469, 11.3185], [-1.4348, 2.9761, 12.5192], [4.2193, 9.7785, 13.7173], [-0.0638, 2.5487, 14.9023], [2.795, 9.3257, 16.1251], [1.4144, 2.0058, 17.124]]}}}, {"form": 2, "energy, eV": {"r²SCAN": 0.37, "PBEsol": 0.31, "RPBE": 0.3}, "in r²SCAN": {"parts": [{"part": "Al adatom", "height over the top": 1.18, "straight beneath": "Al, 2.6 down", "neighbours": {"Al": "1 at 2.62, 1 at 2.74, 2 at 2.76"}}]}}], "hops, with energies likewise": [{"hop": 1, "from form": 2, "to form": 1, "moves": ["Al goes 1.52 Å"], "saddle, eV": {"r²SCAN": 0.37, "PBEsol": 0.31, "RPBE": 0.3}, "note": "Its highest point is an end."}, {"hop": 2, "from form": 1, "to form": 1, "moves": ["Al goes 2.86 Å, from off the sites to Al's site", "Al goes 2.72 Å, from Al's site to off the sites"], "saddle, eV": {"r²SCAN": 0.83, "PBEsol": 0.75, "RPBE": 0.68}, "r²SCAN Vineyard prefactor from form 1, THz": 11.0}], "directions": {"along [0-11]": {"the hops in one period of r²SCAN's route, each in some orientation and sense": [1, 1], "limiting hop": {"r²SCAN": 1, "PBEsol": 1, "RPBE": 1}, "migration barrier, eV": {"r²SCAN": 0.37, "PBEsol": 0.31, "RPBE": 0.3, "spread": "0.07 eV, or 21% of their mean size"}, "activation energy, with its formation, eV": {"r²SCAN": 0.57, "PBEsol": 0.55, "RPBE": 0.49, "spread": "0.07 eV, or 14% of their mean size"}, "rates": {"assumed prefactor, THz": 10, "why": "The vibrations had the wrong number of unstable modes, or their run gave no result.", "log10 of the passages over one such saddle each way, per second, over the number of defects in the lowest form": {"100 °C": {"RPBE": 9.0}}}, "log10 of the defect's own diffusion coefficient at 300 °C, in cm²/s": {"RPBE": -5.0}, "limiting saddle, in r²SCAN": {"moving atoms": [{"element": "Al", "off the straight line": 0.0, "neighbours": {"Al": "1 at 2.62, 1 at 2.74, 2 at 2.76"}, "Bader charge": 0.13}], "structure": {"elements, in order": "Al73", "positions": [[0.0, 11.0722, 6.5], [-1.4124, 13.2015, 7.7045], [-1.4124, 10.6464, 8.909], [0.0, 12.7756, 10.1135], [1.4124, 15.7566, 6.5], [0.0, 17.8859, 7.7045], [0.0, 15.3308, 8.909], [-4.2372, 8.0912, 10.1135], [1.4124, 6.3878, 6.5], [0.0, 8.5171, 7.7045], [0.0, 5.962, 8.909], [1.4124, 8.0912, 10.1135], [2.8248, 11.0722, 6.5], [1.4124, 13.2015, 7.7045], [1.4124, 10.6464, 8.909], [2.8248, 12.7756, 10.1135], [-1.4124, 6.3878, 6.5], [-2.8248, 8.5171, 7.7045], [-2.8248, 5.962, 8.909], [-1.4124, 8.0912, 10.1135], [-2.8248, 11.0722, 6.5], [1.4124, 3.8327, 7.7045], [-4.2372, 10.6464, 8.909], [-2.8248, 12.7756, 10.1135], [-1.4124, 15.7566, 6.5], [2.8248, 8.5171, 7.7045], [2.8248, 5.962, 8.909], [4.2372, 8.0912, 10.1135], [0.0, 1.7034, 6.5], [-1.4124, 3.8327, 7.7045], [4.2372, 10.6464, 8.909], [0.0, 3.4068, 10.1135], [0.0074, 10.205, 11.3226], [-1.3731, 12.3443, 12.5036], [-1.3958, 9.7682, 13.7164], [0.0268, 11.8747, 14.99], [-2.8225, 9.4826, 16.1511], [1.414, 14.9037, 11.3257], [-0.0039, 17.012, 12.5641], [0.0143, 14.4587, 13.7378], [-4.2236, 7.2498, 15.0597], [-1.3698, 13.9557, 16.1438], [1.407, 5.5369, 11.3185], [0.0039, 7.6431, 12.5622], [-0.0164, 5.0901, 13.7358], [1.4027, 7.1964, 15.035], [-1.4363, 4.6506, 16.1192], [2.8246, 10.2093, 11.3212], [1.425, 12.3342, 12.5475], [1.4215, 9.759, 13.7272], [2.8265, 11.887, 15.004], [0.0321, 9.3419, 16.1279], [-1.4149, 5.5344, 11.3253], [-2.8251, 7.6527, 12.5737], [-2.8262, 5.0949, 13.7382], [-1.4244, 7.2492, 15.0569], [1.4277, 14.017, 16.1217], [-2.8248, 10.2179, 11.3178], [1.3743, 2.9748, 12.5057], [-4.2528, 9.7689, 13.7181], [-2.8207, 11.9205, 14.7327], [-0.0314, 18.7104, 16.1287], [-1.4069, 14.9055, 11.3192], [2.8256, 7.6512, 12.5587], [2.8248, 5.1187, 13.7309], [4.2474, 7.1927, 15.0376], [1.3582, 4.602, 16.14], [-0.0073, 0.8364, 11.323], [-1.4246, 2.965, 12.5489], [4.2293, 9.7598, 13.7283], [-0.0207, 2.5073, 14.9982], [2.8258, 9.3146, 16.1308], [2.7878, 2.6063, 17.3532]]}}}, "across [0-11]": {"the hops in one period of r²SCAN's route, each in some orientation and sense": [2], "limiting hop": {"r²SCAN": 2, "PBEsol": 2, "RPBE": 2}, "migration barrier, eV": {"r²SCAN": 0.83, "PBEsol": 0.75, "RPBE": 0.68, "spread": "0.15 eV, or 20% of their mean size"}, "rates": {"r²SCAN unstable mode, i THz": 2.5, "r²SCAN Vineyard prefactor from form 1, in the fixed cell, THz": 11.0, "log10 of the passages over one such saddle each way, per second, over the number of defects in the lowest form": {"100 °C": {"r²SCAN": 1.9, "PBEsol": 3.0, "RPBE": 3.9, "spread": 2.0}, "300 °C": {"r²SCAN": 5.8, "PBEsol": 6.5, "RPBE": 7.1, "spread": 1.3}, "400 °C": {"r²SCAN": 6.8, "PBEsol": 7.4, "RPBE": 7.9, "spread": 1.1}}}, "log10 of the defect's own diffusion coefficient at 300 °C, in cm²/s": {"r²SCAN": -8.6, "PBEsol": -7.9, "RPBE": -7.3}, "limiting saddle, in r²SCAN": {"moving atoms": [{"element": "Al", "off the straight line": 0.62, "neighbours": {"Al": "2 at 2.58, 1 at 2.64, 1 at 2.82"}}, {"element": "Al", "off the straight line": 0.24, "neighbours": {"Al": "1 at 2.53, 2 at 2.58, 1 at 2.86, 1 at 2.89"}}], "structure": {"elements, in order": "Al73", "positions": [[0.0, 11.0722, 6.5], [-1.4124, 13.2015, 7.7045], [-1.4124, 10.6464, 8.909], [0.0, 12.7756, 10.1135], [1.4124, 15.7566, 6.5], [0.0, 17.8859, 7.7045], [0.0, 15.3308, 8.909], [-4.2372, 8.0912, 10.1135], [1.4124, 6.3878, 6.5], [0.0, 8.5171, 7.7045], [0.0, 5.962, 8.909], [1.4124, 8.0912, 10.1135], [2.8248, 11.0722, 6.5], [1.4124, 13.2015, 7.7045], [1.4124, 10.6464, 8.909], [2.8248, 12.7756, 10.1135], [-1.4124, 6.3878, 6.5], [-2.8248, 8.5171, 7.7045], [-2.8248, 5.962, 8.909], [-1.4124, 8.0912, 10.1135], [-2.8248, 11.0722, 6.5], [1.4124, 3.8327, 7.7045], [-4.2372, 10.6464, 8.909], [-2.8248, 12.7756, 10.1135], [-1.4124, 15.7566, 6.5], [2.8248, 8.5171, 7.7045], [2.8248, 5.962, 8.909], [4.2372, 8.0912, 10.1135], [0.0, 1.7034, 6.5], [-1.4124, 3.8327, 7.7045], [4.2372, 10.6464, 8.909], [0.0, 3.4068, 10.1135], [-0.0019, 10.2175, 11.3201], [-1.411, 12.3428, 12.5769], [-1.4259, 9.7867, 13.7373], [0.0221, 11.8558, 14.9644], [-2.8435, 9.3554, 16.1298], [1.4192, 14.9043, 11.3126], [0.0158, 17.0171, 12.5492], [0.051, 14.4697, 13.7126], [-4.2502, 7.2116, 15.0237], [-1.0349, 13.9699, 16.1549], [1.417, 5.5307, 11.3352], [-0.0325, 7.646, 12.5163], [0.0285, 5.0742, 13.8412], [1.3313, 7.3409, 14.8779], [-1.4474, 4.5705, 16.143], [2.8258, 10.2053, 11.3102], [1.4096, 12.3414, 12.5198], [1.4083, 9.7721, 13.6964], [2.788, 11.854, 14.929], [-0.036, 9.3484, 16.1376], [-1.4022, 5.526, 11.3331], [-2.825, 7.6571, 12.554], [-2.8164, 5.103, 13.7155], [-1.4467, 7.2146, 15.0247], [1.5575, 13.9924, 16.1278], [-2.8243, 10.2253, 11.329], [1.4225, 2.9819, 12.5646], [-4.2255, 9.7638, 13.729], [-2.8589, 11.9967, 15.1077], [-0.0168, 18.7056, 16.1385], [-1.4103, 14.8909, 11.3317], [2.8347, 7.6365, 12.52], [2.8518, 5.1018, 13.7895], [4.2434, 7.2127, 15.0091], [2.3564, 5.6617, 16.5497], [0.0032, 0.8493, 11.3244], [-1.4306, 2.9673, 12.5065], [4.2153, 9.7224, 13.7048], [-0.0945, 2.437, 14.8273], [2.8043, 9.3361, 16.1406], [0.867, 3.5834, 16.9305]]}}}}, "repeated in a wider and thicker slab of 132 sites, with no vibrations": {"formation energy, eV": {"r²SCAN": 0.29, "PBEsol": 0.29, "RPBE": 0.24}, "migration barrier, eV": {"along [0-11]": {"r²SCAN": 0.31, "PBEsol": 0.27, "RPBE": 0.26}, "across [0-11]": {"r²SCAN": 0.9, "PBEsol": 0.83, "RPBE": 0.75}}}, "for reference, copper's adatom on (111), calculated alike": {"migration barrier, eV": {"r²SCAN": 0.05, "PBEsol": 0.05, "RPBE": 0.05}, "activation energy, with its formation, eV": {"r²SCAN": 0.94, "PBEsol": 0.99, "RPBE": 0.75}}, "doubts": ["Some of these results are doubtful; see the notes after them."], "notes_on_the_results": {"doubts": ["A route's highest point is one of its forms, since no barrier beyond that was resolved.", "A limiting hop's elastic band was stopped when it had nearly converged, or the program doubted it."]}, "run_times": ["r²SCAN relaxation of the crystal, and its stresses in each functional, in the DFT code (1 atoms): 11 s on 16 vCPUs (AMD EPYC).", "r²SCAN relaxation of the clean face in the DFT code, 2 runs (9 to 11 atoms): 9 to 11 s each on 16 vCPUs (AMD EPYC, Intel Xeon).", "r²SCAN relaxation, 3 runs (72 to 132 atoms): 23 to 34 s each on 16 vCPUs (AMD EPYC, AMD EPYC 9755, Intel Xeon 6975P-C).", "r²SCAN single point, with a search for lower electronic states, in the DFT code, 4 runs (72 to 73 atoms): 68 to 117 s each on 16 vCPUs (AMD EPYC 9755, Intel Xeon).", "PBEsol single point, with a search for lower electronic states, in the DFT code, 5 runs (72 to 133 atoms): 11 to 19 s each on one H100.", "RPBE single point, with a search for lower electronic states, in the DFT code, 5 runs (72 to 133 atoms): 12 to 13 s each on one H100.", "r²SCAN vibrations in the DFT code (72 atoms): 18 s on one H100.", "search for forms and paths on a learned potential, 3 runs (73 to 133 atoms): 270 to 1,416 s each on 16 vCPUs (AMD EPYC).", "r²SCAN single points on proposed structures in the DFT code, 5 runs (73 to 133 atoms): 7 to 13 s each on one H100.", "r²SCAN relaxation, 2 runs (73 to 133 atoms): 10 s each on one H100.", "r²SCAN climbing-image elastic band in the DFT code, 4 runs (73 to 133 atoms): 13 to 18 s each on one H100.", "PBEsol single point, with a search for lower electronic states, in the DFT code, 3 runs (73 atoms): 54 to 64 s each on 16 vCPUs (Intel Xeon).", "RPBE single point, with a search for lower electronic states, in the DFT code, 3 runs (73 to 132 atoms): 70 to 129 s each on 16 vCPUs (AMD EPYC, Intel Xeon).", "r²SCAN vibrations, for some of the atoms, in the DFT code, 7 runs (73 atoms): 40 to 49 s each on one H100.", "r²SCAN single point, with a search for lower electronic states, in the DFT code, 4 runs (132 to 133 atoms): 15 to 18 s each on one H100.", "r²SCAN single points on proposed structures in the DFT code, 2 runs (133 atoms): 103 to 152 s each on 16 vCPUs (Intel Xeon)."]}